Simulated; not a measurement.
{"formula": "C6H7K2NO9S", "space_group": "P-1", "property": "electric field gradients and quadrupole couplings", "method": {"name": "r²SCAN+rVV10", "program": "dft", "known_error": "In our tests on 74 crystals, 83 quadrupole couplings of various elements lay typically 10% from the measured ones, and within 25% four times in five, though small ones can be far off."}, "notes": ["The gradients are for atoms at rest. Vzz is the tensor's principal value of largest size. A coupling is the size of eQVzz/h, for the isotope's tabulated quadrupole moment Q (Stone, IAEA, INDC(NDS)-0833, 2021). A site's number counts its element's sites in the structure's order.", "Our tests had no ²H, and no ¹⁴N in a molecule. Where water or a CH₃, NH₃ or NH₄ group turns, a measured coupling is an average, and can be far smaller.", "The remaining notes are on the crystal's structure and ground state.", "The gap in r²SCAN+rVV10 is typically 20 to 30% too narrow, by our tests."], "caution": "Some of these results are doubtful; see the notes after them.", "values": {"sites": {"K1": {"Vzz_1e21_V_per_m2": -0.71, "asymmetry": 0.83, "isotope": "39K", "quadrupole_coupling_size_MHz": 1.04, "highest_NQR_line_MHz": 0.574}, "K2": {"Vzz_1e21_V_per_m2": 1.34, "asymmetry": 0.98, "isotope": "39K", "quadrupole_coupling_size_MHz": 1.95, "highest_NQR_line_MHz": 1.12}, "C1": {"Vzz_1e21_V_per_m2": 3.21, "asymmetry": 0.34}, "C2": {"Vzz_1e21_V_per_m2": 2.33, "asymmetry": 0.27}, "C3": {"Vzz_1e21_V_per_m2": 2.69, "asymmetry": 0.58}, "C4": {"Vzz_1e21_V_per_m2": 3.41, "asymmetry": 0.63}, "C5": {"Vzz_1e21_V_per_m2": 2.95, "asymmetry": 0.22}, "C6": {"Vzz_1e21_V_per_m2": 3.55, "asymmetry": 0.78}, "O1": {"Vzz_1e21_V_per_m2": 12.8, "asymmetry": 0.27, "isotope": "17O", "quadrupole_coupling_size_MHz": 7.91, "highest_NQR_line_MHz": 2.34}, "O2": {"Vzz_1e21_V_per_m2": 12.5, "asymmetry": 0.24, "isotope": "17O", "quadrupole_coupling_size_MHz": 7.71, "highest_NQR_line_MHz": 2.29}, "O3": {"Vzz_1e21_V_per_m2": 20.5, "asymmetry": 0.97, "isotope": "17O", "quadrupole_coupling_size_MHz": 12.7, "highest_NQR_line_MHz": 3.37}, "O4": {"Vzz_1e21_V_per_m2": 20.3, "asymmetry": 0.97, "isotope": "17O", "quadrupole_coupling_size_MHz": 12.5, "highest_NQR_line_MHz": 3.33}, "O5": {"Vzz_1e21_V_per_m2": -14.1, "asymmetry": 0.66, "isotope": "17O", "quadrupole_coupling_size_MHz": 8.76, "highest_NQR_line_MHz": 2.45}, "O6": {"Vzz_1e21_V_per_m2": 12.8, "asymmetry": 0.15, "isotope": "17O", "quadrupole_coupling_size_MHz": 7.93, "highest_NQR_line_MHz": 2.37}, "O7": {"Vzz_1e21_V_per_m2": -17.3, "asymmetry": 0.96, "isotope": "17O", "quadrupole_coupling_size_MHz": 10.7, "highest_NQR_line_MHz": 2.84}, "O8": {"Vzz_1e21_V_per_m2": -14.4, "asymmetry": 0.79, "isotope": "17O", "quadrupole_coupling_size_MHz": 8.93, "highest_NQR_line_MHz": 2.44}, "O9": {"Vzz_1e21_V_per_m2": -13.4, "asymmetry": 0.82, "isotope": "17O", "quadrupole_coupling_size_MHz": 8.3, "highest_NQR_line_MHz": 2.26}, "N": {"Vzz_1e21_V_per_m2": 2.28, "asymmetry": 0.97, "Vzz_axis": "at 29° to its shortest bond (to O)", "isotope": "14N", "quadrupole_coupling_size_MHz": 1.13, "highest_NQR_line_MHz": 1.12}, "H1": {"Vzz_1e21_V_per_m2": 2.91, "asymmetry": 0.05, "isotope": "2H", "quadrupole_coupling_size_MHz": 0.201, "highest_NQR_line_MHz": 0.153}, "H2": {"Vzz_1e21_V_per_m2": 2.83, "asymmetry": 0.07, "isotope": "2H", "quadrupole_coupling_size_MHz": 0.196, "highest_NQR_line_MHz": 0.15}, "H3": {"Vzz_1e21_V_per_m2": 2.86, "asymmetry": 0.04, "isotope": "2H", "quadrupole_coupling_size_MHz": 0.198, "highest_NQR_line_MHz": 0.151}, "H4": {"Vzz_1e21_V_per_m2": 3.33, "asymmetry": 0.15, "isotope": "2H", "quadrupole_coupling_size_MHz": 0.23, "highest_NQR_line_MHz": 0.181}, "H5": {"Vzz_1e21_V_per_m2": 3.67, "asymmetry": 0.12, "isotope": "2H", "quadrupole_coupling_size_MHz": 0.253, "highest_NQR_line_MHz": 0.197}, "H6": {"Vzz_1e21_V_per_m2": 4.12, "asymmetry": 0.12, "isotope": "2H", "quadrupole_coupling_size_MHz": 0.285, "highest_NQR_line_MHz": 0.222}, "H7": {"Vzz_1e21_V_per_m2": 3.44, "asymmetry": 0.14, "isotope": "2H", "quadrupole_coupling_size_MHz": 0.238, "highest_NQR_line_MHz": 0.187}, "S": {"Vzz_1e21_V_per_m2": 6.82, "asymmetry": 0.08, "isotope": "33S", "quadrupole_coupling_size_MHz": 11.4, "highest_NQR_line_MHz": 5.73}}}, "structure": {"cell": {"a": 6.906, "b": 7.328, "c": 12.307, "alpha": 105.8, "beta": 92.28, "gamma": 97.17}, "sites": [["K", "2i", 0.0765, 0.3024, 0.3629], ["K", "2i", 0.3074, 0.8145, 0.3608], ["C", "2i", 0.2332, 0.6599, 0.0278], ["C", "2i", 0.249, 0.7437, 0.9411], ["C", "2i", 0.2455, 0.4634, 0.0071], ["C", "2i", 0.2772, 0.6368, 0.8285], ["C", "2i", 0.2796, 0.3525, 0.8989], ["C", "2i", 0.2978, 0.4392, 0.8139], ["O", "2i", 0.0494, 0.3416, 0.5945], ["O", "2i", 0.0832, 0.0644, 0.6606], ["O", "2i", 0.2084, 0.4747, 0.1933], ["O", "2i", 0.2158, 0.198, 0.0719], ["O", "2i", 0.2842, 0.7119, 0.7464], ["O", "2i", 0.299, 0.1427, 0.5211], ["O", "2i", 0.3514, 0.3374, 0.7093], ["O", "2i", 0.3423, 0.6138, 0.5198], ["O", "2i", 0.3614, 0.0801, 0.2507], ["N", "2i", 0.2232, 0.3756, 0.0946], ["H", "2i", 0.2081, 0.7433, 0.1118], ["H", "2i", 0.2357, 0.894, 0.9556], ["H", "2i", 0.2948, 0.2026, 0.8834], ["H", "2i", 0.3227, 0.6257, 0.5999], ["H", "2i", 0.302, 0.1082, 0.1849], ["H", "2i", 0.4817, 0.6507, 0.519], ["H", "2i", 0.5022, 0.861, 0.7465], ["S", "2i", 0.1794, 0.2105, 0.6144]], "relaxed_in": "r²SCAN+rVV10", "starting_structure": "a measured one from the Crystallography Open Database"}, "ground_state": {"method": "r²SCAN+rVV10", "program": "dft", "energy_above_hull_meV_per_atom": 279, "magnetic_order": "none"}, "notes_on_the_results": {"notes": ["By Löwdin's projections, N's p orbital along the axis of Vzz holds 0.96 electrons, and the two across it 1.16 each on average. These counts move charge from anions to cations, so they compare only between sites with like neighbours, and to about 0.03 electron. In our tests an imbalance of under 0.2 electron followed the gradient poorly.", "Where the asymmetry is near 1, Vzz's sign and axis say little."]}, "run_times": {"this_property": ["r²SCAN+rVV10 single point with electric field gradients (52 atoms, 72 k-points): 26 s on 16 vCPUs (AMD EPYC).", "r²SCAN+rVV10 single point (52 atoms, 72 k-points): 48 s on 16 vCPUs (AMD EPYC).", "Together these used 20 vCPU-minutes."]}}